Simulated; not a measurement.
{"formula": "In3GaO6", "space_group": "Ia-3", "property": "point defect", "of": {"defect": "In vacancy"}, "method": {"name": "HSE06 supercell at one k-point, with the atoms held where r²SCAN left them after a search in PBEsol, and corrected for its size", "program": "VASP 6.6.1, with our DFT code for the band gap and the permittivities, and pydefect 0.10.1 for the correction", "known_error": "This sort of defect wasn't checked systematically, but donors' levels deeper than 0.1 eV were 0.3 eV from measured ones on average, and anion vacancies' 0.5 eV; it binds localised holes less deeply than our study in r²SCAN, by up to 2 eV in the widest gaps."}, "notes": ["The remaining notes are on the crystal's structure and ground state.", "The gap of an oxide of Zn, Cd, In or tetravalent Sn in r²SCAN is often half the real one."], "caution": "Some of these results are doubtful; see the notes after them.", "structure": {"cell": {"a": 9.935}, "sites": [["In", "24d", 0.2864, 0, 0.25], ["Ga", "8a", 0, 0, 0], ["O", "48e", 0.0868, 0.1331, 0.6291]], "relaxed_in": "r²SCAN", "starting_structure": "an ordered model of a disordered alloy, made by putting other elements into a structure from the Materials Project or the Crystallography Open Database and relaxing it with the learned potential PET-OMat"}, "values": {"stable_charges": null, "transition_levels": null}, "ground_state": {"method": "r²SCAN", "program": "our DFT code", "energy_above_hull_meV_per_atom": 39, "magnetic_order": "none"}, "notes_on_the_results": {"notes": ["Charges from +3 to −3 were calculated, in a supercell of 80 atoms whose images lie 9.9 Å apart. There, at one mean-value k-point, away from Γ, VASP relaxed 58 defect structures with PBEsol, and then, with r²SCAN, the best at each charge that the defect held. A relaxation stops, often at its first step in the second functional, once it is predicted to gain under 4 meV more in the first or 8 meV in the second, and that gain is counted. One that runs out of steps may have up to 50 meV left. The size correction (after Kumagai and Oba) uses a static permittivity of 11.2.", "VASP then ran HSE06 on eight of the defect's structures and on the perfect cell, with the atoms held. Those are the states that were stable in r²SCAN or might become so, and the hybrid hasn't tested any other charge. The valence-band top is the perfect cell's highest level, moved by r²SCAN's step from its k-point to the true top, and the gap of 2.7 eV is HSE06's by our DFT code.", "Its levels in HSE06 aren't settled, since not every run finished soundly.", "Counting from the valence-band top, the study from r²SCAN's energies, in the same gap, has (+3/+2) at 0.13 eV; (+2/+1) at 0.95 eV; (+1/0) at 1.34 eV; (0/−2) at 1.88 eV; (−2/−3) at 2.15 eV. That study's energy at a charge of −2 isn't plain r²SCAN's, whose self-interaction tends to spread a carrier. The trapped hole's energy is taken from its orbital, as calculated in the same structure without that carrier. Not all of that study's levels are settled.", "These further numbers aren't settled. By HSE06's own states, at +2, +1, 0, −1, −2 and −3, (+2/+1) lies 0.62 eV above the valence-band top, (+1/0) lies 1.37 eV below the conduction-band bottom, the metastable (−2/−3) lies 0.91 eV below the conduction-band bottom and (0/−3) lies 0.70 eV below the conduction-band bottom.", "The remaining notes are on the crystal's structure and ground state.", "Another structure of this formula, one from Alexandria in space group R-3, lies 19 meV per atom below the crystal."]}, "run_times": {"this_property": ["Our DFT code, r²SCAN single point (40 atoms, 3×3×3 k-mesh): 15 s on 4 vCPUs (Intel Xeon Platinum 8259CL).", "Our DFT code, HSE06 single point with band energies (40 atoms, 3×3×3 k-mesh, bands at 2 k-points): 2.5 min on 16 vCPUs (AMD EPYC).", "Our DFT code, r²SCAN single point with band energies (40 atoms, 32 k-points, bands at 4 k-points): 28 s on 4 vCPUs (AMD EPYC).", "Our DFT code, r²SCAN DFPT Γ-point phonons, permittivity and Born charges with their ground state (40 atoms, 32 k-points, further k-points of its own for the field's response): 2.5 min on 16 vCPUs (AMD EPYC).", "pydefect, finite-size charge corrections, 79 runs: 2 to 5 s each on 4 vCPUs (AMD EPYC), summing to 3.6 min.", "Its runs, timed or not, include those on the perfect crystal, and the semilocal search for the defect's structures."]}}